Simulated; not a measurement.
{"formula": "FeZn", "space_group": "Pmma", "property": "magnetocrystalline anisotropy and orbital moments", "method": {"name": "r²SCAN with spin–orbit coupling, in the projected form, by second variation, summed by tetrahedra", "program": "dft", "known_error": "On 20 ferromagnetic metals in our tests, given their measured structures and orders, it had the measured easy direction for 16 and the anisotropy constant within a factor of two for 10, but another order can reverse its sign. r²SCAN has no unique form for spins that can tilt. On 60 random magnets with small cells, in the DFT code but with smearing, older PAW data and coarser k-meshes, the spin–orbit part in its multicollinear form, which we trust less, differed from the projected form's by a median of 21%, and had the other sign for 6. In the projected form, second variation came within 10% of self-consistent runs for 56 of the 58 of those that had both."}, "notes": ["The anisotropy is for 0 K, and includes the dipolar energy. We haven't tested the orbital moments against measurements.", "The remaining notes are on the crystal's structure and ground state.", "r²SCAN puts the magnetic metals Cr, Fe and Co too low in energy beside many of their compounds, so one that has been made can seem unstable, most of all where that element is among its competing phases.", "r²SCAN can give a metal moments that are too large, or that the real one lacks, and can choose the wrong order."], "caution": "The crystal's structure or ground state is in some doubt; see the notes after the results.", "structure": {"cell": {"a": 4.207, "b": 2.584, "c": 4.638}, "sites": [["Fe", "2e", 0.25, 0, 0.1457], ["Zn", "2f", 0.25, 0.5, 0.6595]], "relaxed_in": "r²SCAN", "starting_structure": "a calculated one from the Open Quantum Materials Database"}, "values": {"anisotropy_constant_MJ_per_m3": 0.26, "anisotropy_energy_meV_per_magnetic_atom": 0.041, "easy_axis": "b", "hard_axis": "a", "direction_is_clear_of_the_k_point_error": true, "orbital_moments_μB": {"spins along b": {"Fe": 0.059}, "spins along c": {"Fe": 0.051}}}, "ground_state": {"method": "r²SCAN", "program": "dft", "energy_above_hull_meV_per_atom": 18, "magnetic_order": "antiferromagnetic"}, "notes_on_the_results": {"notes": ["In the calculated order, spins are parallel out to 3.60 Å, and opposed in all of the Fe–Fe pairs at 3.90 Å and in none at 4.21 Å. The real crystal's pattern can be another.", "Spin–orbit coupling is added to the collinear state by second variation. In r²SCAN the spin moments within atomic spheres are Fe ±2.73, Zn ±0.03 μB.", "The easiest direction is b. Spins along c cost 0.041 meV per magnetic atom more, and along a, the hardest, 0.059. The barrier between the first two is K = 0.258 MJ/m³, to within about 0.016 from the k-points and how they are summed.", "In meV per magnetic atom, the energy along c less that along b is made of −0.087 from spin–orbit coupling in second variation with smearing, +0.000 from removing the smearing and +0.128 from the dipolar fields between the atoms (without a sample's shape). Half the change in each element's spin–orbit energy is Fe −0.058, Zn −0.027. That splits what two elements cause together equally between them, and would add up to the first part if second order were exact.", "Orbital moments are means over a site's atoms, projected on orthogonalised (Löwdin) atomic orbitals, in second variation, and positive where parallel to the atom's spin.", "The dipolar part is summed over the spin density of the run without spin–orbit coupling. It leaves out each atom's field on itself, taking an atom to be all the points that lie nearest to it. With touching spheres as the atoms, it would be +0.126 meV per magnetic atom, in place of +0.128.", "In its projected form, r²SCAN sees the spin density only along the direction that is being tested, so a tilt of the spins away from that direction has no exchange field.", "The finest k-mesh has 3,136 points. The directions' energies are summed on it by tetrahedra, which have no smearing but converge more slowly with the k-mesh. The density, the spin and orbital moments and the elements' shares have a Gaussian smearing of 0.1 eV. The PAW data and the cutoff, of 561 eV, are the defaults of the DFT code.", "The remaining notes are on the crystal's structure and ground state.", "Another structure of this formula, one from the Materials Project in space group P4/mmm, lies 8 meV per atom below the crystal."]}, "run_times": {"this_property": ["r²SCAN single point (8 atoms, 392 k-points, spin-polarised): 34 s on 4 vCPUs (Intel Xeon).", "NumPy and SciPy, dipolar sum over the spin density: 5 s on 4 vCPUs (Intel Xeon).", "r²SCAN single point with force-theorem magnetic anisotropy, continued from the converged state (8 atoms, 392 k-points, 3,136-point k-mesh for the non-self-consistent bands, spin-polarised): 7.3 min on 4 vCPUs (Intel Xeon).", "Together these used 32 vCPU-minutes."]}}